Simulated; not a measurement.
{"formula": "ZrPtAl5", "space_group": "P4/mmm", "property": "electric field gradients and quadrupole couplings", "method": {"name": "r²SCAN", "program": "dft", "known_error": "These runs use's own PAW data, which differ from the ground state's."}, "notes": ["The gradients are for atoms at rest. Vzz is the tensor's principal value of largest size. A coupling is the size of eQVzz/h, for the isotope's tabulated quadrupole moment Q (Stone, IAEA, INDC(NDS)-0833, 2021). A site's number counts its element's sites in the structure's order.", "Spin–orbit coupling is left out, which can move the gradients at and beside Pt. In our tests it moved some heavy elements' by next to nothing, and Bi's in Bi₂Se₃ by over half.", "We haven't compared a gradient at Pt with measurement, so the known error doesn't cover it."], "caution": "Some of these results are doubtful; see the notes after them.", "structure": {"cell": {"a": 4.214, "c": 6.766}, "sites": [["Zr", "1a", 0, 0, 0], ["Pt", "1b", 0, 0, 0.5], ["Al", "1c", 0.5, 0.5, 0], ["Al", "4i", 0, 0.5, 0.2925]], "relaxed_in": "r²SCAN", "starting_structure": "a calculated one from the Alexandria database"}, "values": {"sites": {"Zr": {"Vzz_1e21_V_per_m2": -1.86, "asymmetry": 0.0, "isotope": "91Zr", "quadrupole_coupling_size_MHz": 7.93, "highest_NQR_line_MHz": 2.38}, "Pt": {"Vzz_1e21_V_per_m2": 11.0, "asymmetry": 0.0, "Vzz_axis": "along c"}, "Al1": {"Vzz_1e21_V_per_m2": 1.11, "asymmetry": 0.0, "isotope": "27Al", "quadrupole_coupling_size_MHz": 3.94, "highest_NQR_line_MHz": 1.18}, "Al2": {"Vzz_1e21_V_per_m2": 4.11, "asymmetry": 0.31, "isotope": "27Al", "quadrupole_coupling_size_MHz": 14.6, "highest_NQR_line_MHz": 4.29}}}, "ground_state": {"method": "r²SCAN", "program": "dft", "energy_above_hull_meV_per_atom": 51, "magnetic_order": "none"}, "notes_on_the_results": {"notes": ["By Löwdin's projections in the DFT code, Pt's d orbitals hold 9.01 electrons, and dxy + dx²−y² − (dxz + dyz)/2 − dz² is −0.01, with z along the axis of Vzz. These counts move charge from anions to cations, so they compare only between sites with like neighbours, and to about 0.03 electron. A positive imbalance makes Vzz more positive, but uneven p orbitals, which aren't counted, often outweigh it.", "The gradient at Pt is what is left of large parts that cancel.", "At Zr, Al1 and Al2, a coarser mesh of k-points may change the gradient by up to a quarter, or by 0.04 × 10²¹ V/m² where it is small."]}, "run_times": {"this_property": ["r²SCAN single point with electric field gradients (7 atoms, 3,136 k-points): 60 s on 4 vCPUs (Intel Xeon).", "r²SCAN single point with electric field gradients on a coarser k-mesh as a check (7 atoms, 1,536 k-points): 26 s on 4 vCPUs (Intel Xeon).", "r²SCAN single point (7 atoms, 720 k-points): 17 s on 4 vCPUs (Intel Xeon).", "Together these used 6.9 vCPU-minutes."]}}